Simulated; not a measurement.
{"material": "amorphous Lu₀.₇Si₀.₃O₁.₆₅ on InGaAs₂", "family": "amorphous insulators on silicon, germanium and other cubic channels", "design": {"channel": "InGaAs2", "host": "Lu", "guest": "Si", "share": 0.3, "nitrogen": 0}, "what": "one periodic stack of amorphous Lu₀.₇Si₀.₃O₁.₆₅ and InGaAs₂(001), with two interfaces", "formula": "Ga24In24Lu38As40O101Si16", "method": "A stack is periodic, with two abrupt interfaces on InGaAs₂(001), and has no native oxide, interlayer, hydrogen or fixed charge. Both of the channel's faces end in Ga and In. The insulator has just enough extra anions to take the electrons of the faces' cut bonds. The channel is an unstrained, ordered cell of eight atoms, and not a random alloy. The insulator was melted and quenched between the faces by the learned potential PET-MAD, with every mass set to 25 u, under restraints that keep the channel whole, its back bonds free of anions, the anions apart and the film unpolarised. Then r²SCAN relaxed it for up to about eight steps at one k-point, with the channel's inner planes held, and lined up the two sides by the potentials at their atoms. The insulator's edges are medians over 6 cells of the glass alone, which PET-MAD quenched and r²SCAN relaxed. They are from PBE0 with 1/ε∞ of exact exchange, in one snapshot of PET-MAD's zero-point and 300 K vibrations. The channel's edges are HSE06's at r²SCAN's lattice, with the valence edge raised as spin–orbit coupling raises r²SCAN's. The code is our DFT code, but for the channel's lattice and spin–orbit shift and the glass's ε∞, which are VASP's.", "check_against_measurements": {"summary": "This method failed its check, against internal photoemission from one group on 12 channels and photoemission from seven groups on silicon. Between channels, a change in the insulator's conduction edge over the channel's valence edge was 0.68 eV off (root mean square), where 0.5 was allowed and predicting no change gives 0.70. A change of insulator was 0.69 eV off for electrons, against 0.64, and 0.87 for holes, against 0.92. Without silica, both were about twice as far off as predicting no change. Against internal photoemission, the conduction edges of insulators other than silica lay 0.5 eV too low on silicon, on average, and 0.5 eV too high on germanium. Barriers for holes were 0.7 eV too high on average, and Al₂O₃'s and HfO₂'s on silicon 0.9 to 2.3 eV too high. Nine of the alloy channels weren't compared, SiGe among them. The channel's gap, which the barrier for electrons subtracts, is unchecked, as are the density, the permittivity and the bonds.", "properties": {}}, "caveats": ["The potential feels no long-range field, and it sets where the ions near the interface end up, and so the interface's dipole. Melting eight pairs again in r²SCAN moved their mean barriers by up to 0.7 eV, and the standard errors leave that out.", "A stack has a gap if r²SCAN gives it over 0.3 eV at its one k-point. The others are averaged in, and the mean is unsound if they are the majority.", "By our own rule, a cell is partly crystallised if its cations' strongest Bragg peak is over half a perfect crystal's. Glassy ones have 0.15 to 0.4 of it, and some lie between.", "The hybrid's gaps of these glasses can miss those of real films by about 2 eV either way. Silica's is 9.9 eV against a measured 8.9 (Afanas'ev and Stesmans, 2000)."], "this_stack": {"electron_barrier_ev": 3.159, "hole_barrier_ev": 2.907, "r2scan_gap_at_one_k_point_ev": 1.32}, "mean_of_all_stacks": {"electron_barrier_ev": 3.124, "hole_barrier_ev": 2.944, "percent_with_a_gap": 100.0}, "partly_crystallised": false, "strongest_bragg_peak_of_the_cations": 0.166, "mean_atom_of_the_channel_faces": {"bonds_to_insulator_anions": 2.25, "bonds_to_insulator_cations": 0.0, "bonds_along_the_face": 0.0, "share_with_under_four_bonds": 0.0}, "largest_force_left_ev_angstrom": 0.401, "quench_ps": 13.8, "structure_from_learned_potential": {"lattice_angstrom": [[11.782, 0.0, 0.0], [0.0, 11.782, 0.0], [0.0, 0.0, 31.714]], "sites_fractional": [["Ga", 0.9923, 0.007, 0.4564], ["In", 0.2151, 0.195, 0.4719], ["Ga", 0.9746, 0.4785, 0.4649], ["In", 0.2875, 0.7859, 0.4773], ["Ga", 0.5366, 0.972, 0.4706], ["In", 0.7577, 0.2526, 0.4654], ["Ga", 0.5011, 0.52, 0.4649], ["In", 0.7706, 0.8, 0.4686], ["As", 0.1221, 0.3702, 0.423], ["As", 0.3862, 0.1164, 0.4235], ["As", 0.1263, 0.8734, 0.4235], ["As", 0.38, 0.6394, 0.4206], ["As", 0.6123, 0.3784, 0.422], ["As", 0.8801, 0.1334, 0.4123], ["As", 0.6191, 0.8659, 0.4125], ["As", 0.8803, 0.6329, 0.4248], ["Ga", 0.0049, 0.2559, 0.3708], ["In", 0.252, 0.0019, 0.3728], ["Ga", 0.0039, 0.7472, 0.3747], ["In", 0.2499, 0.5008, 0.3734], ["Ga", 0.4938, 0.2482, 0.3739], ["In", 0.7488, 0.0012, 0.3691], ["Ga", 0.4971, 0.7467, 0.3696], ["In", 0.7511, 0.5044, 0.374], ["As", 0.1151, 0.125, 0.3251], ["As", 0.385, 0.375, 0.3251], ["As", 0.1151, 0.625, 0.3251], ["As", 0.385, 0.875, 0.3251], ["As", 0.6151, 0.125, 0.3251], ["As", 0.885, 0.375, 0.3251], ["As", 0.6151, 0.625, 0.3251], ["As", 0.885, 0.875, 0.3251], ["Ga", 0.0, 0.0, 0.2786], ["In", 0.25, 0.25, 0.2786], ["Ga", 0.0, 0.5, 0.2786], ["In", 0.25, 0.75, 0.2786], ["Ga", 0.5, 0.0, 0.2786], ["In", 0.75, 0.25, 0.2786], ["Ga", 0.5, 0.5, 0.2786], ["In", 0.75, 0.75, 0.2786], ["As", 0.1151, 0.375, 0.2322], ["As", 0.385, 0.125, 0.2322], ["As", 0.1151, 0.875, 0.2322], ["As", 0.385, 0.625, 0.2322], ["As", 0.6151, 0.375, 0.2322], ["As", 0.885, 0.125, 0.2322], ["As", 0.6151, 0.875, 0.2322], ["As", 0.885, 0.625, 0.2322], ["Ga", 0.0, 0.25, 0.1857], ["In", 0.25, 0.0, 0.1857], ["Ga", 0.0, 0.75, 0.1857], ["In", 0.25, 0.5, 0.1857], ["Ga", 0.5, 0.25, 0.1857], ["In", 0.75, 0.0, 0.1857], ["Ga", 0.5, 0.75, 0.1857], ["In", 0.75, 0.5, 0.1857], ["As", 0.1151, 0.125, 0.1393], ["As", 0.385, 0.375, 0.1393], ["As", 0.1151, 0.625, 0.1393], ["As", 0.385, 0.875, 0.1393], ["As", 0.6151, 0.125, 0.1393], ["As", 0.885, 0.375, 0.1393], ["As", 0.6151, 0.625, 0.1393], ["As", 0.885, 0.875, 0.1393], ["Ga", 0.0055, 0.0006, 0.0907], ["In", 0.2518, 0.248, 0.091], ["Ga", 0.0056, 0.4883, 0.0915], ["In", 0.2484, 0.7499, 0.0928], ["Ga", 0.5046, 0.9978, 0.094], ["In", 0.7545, 0.2505, 0.0893], ["Ga", 0.4981, 0.4965, 0.0938], ["In", 0.7549, 0.7464, 0.0941], ["As", 0.1337, 0.3812, 0.0417], ["As", 0.3934, 0.1187, 0.0451], ["As", 0.116, 0.8711, 0.0425], ["As", 0.3964, 0.6311, 0.0478], ["As", 0.6032, 0.3721, 0.0451], ["As", 0.9024, 0.1303, 0.0405], ["As", 0.6242, 0.8747, 0.0488], ["As", 0.8783, 0.6118, 0.0471], ["Ga", 0.0394, 0.2411, 0.9914], ["In", 0.3036, 0.9518, 0.0038], ["Ga", 0.9975, 0.7284, 0.0013], ["In", 0.2556, 0.5481, 0.9948], ["Ga", 0.523, 0.2239, 0.9958], ["In", 0.7472, 0.0089, 0.0034], ["Ga", 0.5198, 0.7486, 0.9999], ["In", 0.7009, 0.5317, 0.0033], ["O", 0.9599, 0.6721, 0.7016], ["Si", 0.121, 0.0024, 0.6008], ["O", 0.7382, 0.0657, 0.753], ["O", 0.7039, 0.2071, 0.6059], ["Lu", 0.5188, 0.7364, 0.8182], ["Lu", 0.2198, 0.8355, 0.7183], ["Si", 0.3858, 0.979, 0.7872], ["O", 0.1869, 0.3143, 0.8877], ["Lu", 0.8016, 0.5506, 0.8178], ["O", 0.5247, 0.152, 0.563], ["O", 0.8106, 0.992, 0.5894], ["O", 0.1064, 0.6317, 0.9785], ["O", 0.9335, 0.7267, 0.9462], ["O", 0.4894, 0.303, 0.8461], ["O", 0.9175, 0.3106, 0.594], ["O", 0.0538, 0.528, 0.514], ["O", 0.0716, 0.3089, 0.7546], ["O", 0.4432, 0.6749, 0.5864], ["O", 0.311, 0.663, 0.7212], ["Si", 0.2683, 0.6447, 0.7705], ["O", 0.9623, 0.8994, 0.783], ["O", 0.883, 0.9328, 0.4881], ["Lu", 0.863, 0.1466, 0.6318], ["Lu", 0.0304, 0.1959, 0.8794], ["O", 0.0476, 0.1162, 0.5875], ["Si", 0.8979, 0.8246, 0.8196], ["Lu", 0.9768, 0.2358, 0.533], ["O", 0.8219, 0.5357, 0.5827], ["O", 0.0564, 0.4773, 0.6878], ["Lu", 0.393, 0.8729, 0.9053], ["O", 0.4774, 0.4983, 0.9164], ["O", 0.7504, 0.9677, 0.9406], ["Si", 0.1387, 0.015, 0.9274], ["O", 0.8875, 0.0917, 0.8813], ["O", 0.1274, 0.0418, 0.8768], ["O", 0.4157, 0.8392, 0.9731], ["O", 0.6, 0.3695, 0.5314], ["O", 0.2359, 0.016, 0.5748], ["O", 0.6013, 0.1181, 0.4835], ["Si", 0.2838, 0.4142, 0.6188], ["O", 0.0719, 0.6159, 0.5893], ["Lu", 0.4282, 0.2729, 0.7781], ["O", 0.3996, 0.4273, 0.4983], ["Lu", 0.182, 0.431, 0.8308], ["O", 0.3647, 0.9192, 0.7394], ["O", 0.8473, 0.2746, 0.7851], ["O", 0.7968, 0.1977, 0.5275], ["O", 0.3888, 0.4198, 0.7425], ["O", 0.007, 0.363, 0.834], ["O", 0.5799, 0.1521, 0.6936], ["O", 0.9838, 0.1219, 0.6814], ["Lu", 0.4254, 0.0614, 0.7001], ["O", 0.6345, 0.486, 0.7132], ["O", 0.9956, 0.8877, 0.6861], ["Lu", 0.4168, 0.0124, 0.5736], ["O", 0.1578, 0.3593, 0.6183], ["O", 0.0858, 0.1329, 0.9489], ["O", 0.5516, 0.6102, 0.5093], ["Lu", 0.2182, 0.4002, 0.7214], ["O", 0.6008, 0.4327, 0.614], ["O", 0.3146, 0.5098, 0.8666], ["O", 0.8033, 0.9058, 0.8416], ["O", 0.6476, 0.6231, 0.8333], ["O", 0.8514, 0.4968, 0.6674], ["O", 0.5197, 0.6666, 0.6771], ["Lu", 0.2317, 0.4661, 0.5167], ["Lu", 0.6756, 0.556, 0.6543], ["O", 0.1892, 0.5317, 0.7733], ["O", 0.4563, 0.0899, 0.7723], ["Lu", 0.4875, 0.2478, 0.506], ["O", 0.1948, 0.7604, 0.7801], ["O", 0.7199, 0.7643, 0.6905], ["O", 0.2134, 0.7677, 0.655], ["Lu", 0.9104, 0.8743, 0.5513], ["Lu", 0.6319, 0.1014, 0.9142], ["O", 0.8702, 0.755, 0.607], ["O", 0.3033, 0.4958, 0.5777], ["O", 0.2524, 0.4125, 0.9518], ["Lu", 0.8138, 0.0915, 0.8157], ["O", 0.2688, 0.9933, 0.9407], ["Si", 0.6264, 0.3048, 0.8347], ["Lu", 0.3882, 0.3421, 0.9011], ["Lu", 0.6986, 0.8869, 0.6328], ["Si", 0.9814, 0.2853, 0.7925], ["O", 0.5146, 0.9909, 0.8984], ["O", 0.7607, 0.478, 0.9461], ["O", 0.1503, 0.3084, 0.5308], ["O", 0.022, 0.3498, 0.9437], ["O", 0.774, 0.7343, 0.5346], ["O", 0.6666, 0.6916, 0.6023], ["Lu", 0.9934, 0.4567, 0.6199], ["O", 0.0928, 0.5214, 0.9001], ["O", 0.3702, 0.3104, 0.6086], ["Lu", 0.3539, 0.661, 0.6433], ["Lu", 0.535, 0.23, 0.6271], ["O", 0.7795, 0.2299, 0.6923], ["O", 0.4125, 0.0891, 0.634], ["O", 0.2953, 0.6447, 0.934], ["Lu", 0.1787, 0.1529, 0.7678], ["Si", 0.9393, 0.5339, 0.7062], ["O", 0.993, 0.8006, 0.8567], ["O", 0.0116, 0.7509, 0.5223], ["Lu", 0.8881, 0.9167, 0.9061], ["O", 0.6181, 0.3175, 0.7826], ["O", 0.2307, 0.8148, 0.8763], ["Si", 0.0852, 0.6491, 0.5381], ["O", 0.4369, 0.8946, 0.8215], ["Lu", 0.7477, 0.3588, 0.7363], ["O", 0.7587, 0.0202, 0.6715], ["Lu", 0.7425, 0.3575, 0.5707], ["Si", 0.1395, 0.4049, 0.923], ["Lu", 0.9196, 0.5442, 0.9324], ["O", 0.3298, 0.1729, 0.5254], ["O", 0.8933, 0.3656, 0.491], ["O", 0.6945, 0.4119, 0.8542], ["O", 0.301, 0.2092, 0.7219], ["O", 0.3892, 0.6302, 0.7945], ["Si", 0.5824, 0.7766, 0.7027], ["O", 0.4597, 0.6997, 0.8825], ["Si", 0.7121, 0.1122, 0.7063], ["Lu", 0.0396, 0.7507, 0.6391], ["O", 0.2617, 0.2895, 0.8042], ["Lu", 0.8715, 0.8106, 0.7297], ["O", 0.421, 0.8859, 0.5072], ["O", 0.8789, 0.4945, 0.7501], ["O", 0.219, 0.662, 0.5216], ["O", 0.6133, 0.657, 0.9687], ["Lu", 0.6514, 0.5564, 0.8994], ["O", 0.3075, 0.4865, 0.6609], ["O", 0.5732, 0.923, 0.5861], ["O", 0.0602, 0.9045, 0.9363], ["Lu", 0.2275, 0.2072, 0.5792], ["O", 0.0137, 0.1545, 0.8091], ["O", 0.6481, 0.1412, 0.982], ["O", 0.1366, 0.0023, 0.7298], ["O", 0.0651, 0.1115, 0.4914], ["Lu", 0.4844, 0.5644, 0.7365], ["O", 0.68, 0.1823, 0.8499], ["O", 0.4855, 0.2407, 0.9402], ["Lu", 0.1211, 0.7182, 0.9152], ["Lu", 0.1434, 0.8943, 0.8291], ["O", 0.1564, 0.0088, 0.6506], ["O", 0.5447, 0.8935, 0.6808], ["Si", 0.3831, 0.5924, 0.8995], ["O", 0.65, 0.9047, 0.5071], ["O", 0.8495, 0.7197, 0.7913], ["Lu", 0.4925, 0.5034, 0.561], ["Si", 0.7894, 0.6684, 0.5795], ["O", 0.0537, 0.8868, 0.5931], ["O", 0.8419, 0.5894, 0.8784], ["Lu", 0.6821, 0.0657, 0.5477], ["Lu", 0.5606, 0.7693, 0.5458], ["O", 0.5646, 0.7425, 0.7512], ["Si", 0.0587, 0.014, 0.6882], ["O", 0.2596, 0.0174, 0.8033]]}, "structure_after_r2scan": {"lattice_angstrom": [[11.782, 0.0, 0.0], [0.0, 11.782, 0.0], [0.0, 0.0, 31.714]], "sites_fractional": [["Ga", 0.9919, 0.0014, 0.4569], ["In", 0.2167, 0.1871, 0.4732], ["Ga", 0.9739, 0.4803, 0.4662], ["In", 0.2847, 0.7804, 0.4741], ["Ga", 0.5423, 0.9488, 0.4723], ["In", 0.7703, 0.2579, 0.4637], ["Ga", 0.5013, 0.51, 0.4649], ["In", 0.7749, 0.7902, 0.4698], ["As", 0.1175, 0.367, 0.4237], ["As", 0.3846, 0.1154, 0.4221], ["As", 0.1252, 0.8704, 0.4222], ["As", 0.3821, 0.6337, 0.4199], ["As", 0.6148, 0.3734, 0.4211], ["As", 0.883, 0.1293, 0.4119], ["As", 0.6225, 0.8548, 0.4122], ["As", 0.8822, 0.6307, 0.4238], ["Ga", 0.0044, 0.2542, 0.3706], ["In", 0.2506, 0.0009, 0.3726], ["Ga", 0.0032, 0.7466, 0.3739], ["In", 0.2464, 0.4974, 0.3741], ["Ga", 0.4905, 0.2458, 0.3739], ["In", 0.7458, 0.9989, 0.3701], ["Ga", 0.4951, 0.7438, 0.3692], ["In", 0.751, 0.5034, 0.3737], ["As", 0.1151, 0.125, 0.3251], ["As", 0.385, 0.375, 0.3251], ["As", 0.1151, 0.625, 0.3251], ["As", 0.385, 0.875, 0.3251], ["As", 0.6151, 0.125, 0.3251], ["As", 0.885, 0.375, 0.3251], ["As", 0.6151, 0.625, 0.3251], ["As", 0.885, 0.875, 0.3251], ["Ga", 0.0, 0.0, 0.2786], ["In", 0.25, 0.25, 0.2786], ["Ga", 0.0, 0.5, 0.2786], ["In", 0.25, 0.75, 0.2786], ["Ga", 0.5, 0.0, 0.2786], ["In", 0.75, 0.25, 0.2786], ["Ga", 0.5, 0.5, 0.2786], ["In", 0.75, 0.75, 0.2786], ["As", 0.1151, 0.375, 0.2322], ["As", 0.385, 0.125, 0.2322], ["As", 0.1151, 0.875, 0.2322], ["As", 0.385, 0.625, 0.2322], ["As", 0.6151, 0.375, 0.2322], ["As", 0.885, 0.125, 0.2322], ["As", 0.6151, 0.875, 0.2322], ["As", 0.885, 0.625, 0.2322], ["Ga", 0.0, 0.25, 0.1857], ["In", 0.25, 0.0, 0.1857], ["Ga", 0.0, 0.75, 0.1857], ["In", 0.25, 0.5, 0.1857], ["Ga", 0.5, 0.25, 0.1857], ["In", 0.75, 0.0, 0.1857], ["Ga", 0.5, 0.75, 0.1857], ["In", 0.75, 0.5, 0.1857], ["As", 0.1151, 0.125, 0.1393], ["As", 0.385, 0.375, 0.1393], ["As", 0.1151, 0.625, 0.1393], ["As", 0.385, 0.875, 0.1393], ["As", 0.6151, 0.125, 0.1393], ["As", 0.885, 0.375, 0.1393], ["As", 0.6151, 0.625, 0.1393], ["As", 0.885, 0.875, 0.1393], ["Ga", 0.001, 0.0034, 0.0912], ["In", 0.2503, 0.2506, 0.0909], ["Ga", 0.0045, 0.489, 0.0909], ["In", 0.2453, 0.7504, 0.0931], ["Ga", 0.5049, 0.0003, 0.0938], ["In", 0.7511, 0.2521, 0.0884], ["Ga", 0.5021, 0.4915, 0.0937], ["In", 0.7579, 0.7442, 0.0935], ["As", 0.1346, 0.3848, 0.0405], ["As", 0.3905, 0.1214, 0.0452], ["As", 0.1054, 0.8707, 0.0446], ["As", 0.3952, 0.6265, 0.0518], ["As", 0.5972, 0.366, 0.0416], ["As", 0.898, 0.1329, 0.0396], ["As", 0.63, 0.8815, 0.0503], ["As", 0.8732, 0.603, 0.0449], ["Ga", 0.0379, 0.2423, 0.992], ["In", 0.2928, 0.9503, 0.0101], ["Ga", 0.0019, 0.7169, 0.0027], ["In", 0.2708, 0.5433, 0.9932], ["Ga", 0.5061, 0.2186, 0.9893], ["In", 0.7416, 0.016, 0.9999], ["Ga", 0.518, 0.7495, 0.0085], ["In", 0.6896, 0.53, 0.9996], ["O", 0.9673, 0.6688, 0.6992], ["Si", 0.1207, 0.0077, 0.6061], ["O", 0.7088, 0.0886, 0.7487], ["O", 0.7085, 0.1997, 0.5994], ["Lu", 0.5552, 0.7665, 0.8196], ["Lu", 0.2151, 0.8477, 0.7166], ["Si", 0.3901, 0.9919, 0.7782], ["O", 0.1706, 0.321, 0.8837], ["Lu", 0.8195, 0.5402, 0.8108], ["O", 0.5284, 0.1459, 0.5609], ["O", 0.8093, 0.9828, 0.588], ["O", 0.1404, 0.6604, 0.9845], ["O", 0.9459, 0.7083, 0.946], ["O", 0.5135, 0.3097, 0.8448], ["O", 0.9208, 0.3048, 0.5929], ["O", 0.0538, 0.5362, 0.5139], ["O", 0.1037, 0.3378, 0.7625], ["O", 0.4522, 0.6545, 0.592], ["O", 0.3141, 0.6855, 0.7203], ["Si", 0.2902, 0.6671, 0.7707], ["O", 0.9017, 0.9236, 0.7808], ["O", 0.8842, 0.9269, 0.4889], ["Lu", 0.859, 0.1363, 0.6285], ["Lu", 0.0287, 0.1837, 0.8822], ["O", 0.0512, 0.1211, 0.5904], ["Si", 0.8798, 0.8216, 0.8161], ["Lu", 0.9848, 0.2291, 0.5332], ["O", 0.8301, 0.5277, 0.5835], ["O", 0.0706, 0.4794, 0.6847], ["Lu", 0.3941, 0.8466, 0.916], ["O", 0.4799, 0.4845, 0.9103], ["O", 0.7531, 0.9798, 0.9362], ["Si", 0.1381, 0.0086, 0.9296], ["O", 0.8999, 0.0642, 0.8679], ["O", 0.1427, 0.0447, 0.8798], ["O", 0.4114, 0.8401, 0.9831], ["O", 0.6016, 0.3591, 0.5295], ["O", 0.2318, 0.0074, 0.5779], ["O", 0.5967, 0.0943, 0.4837], ["Si", 0.2849, 0.4302, 0.6138], ["O", 0.0845, 0.6161, 0.5888], ["Lu", 0.4495, 0.2965, 0.778], ["O", 0.4006, 0.4112, 0.4949], ["Lu", 0.1809, 0.4398, 0.8262], ["O", 0.3597, 0.9467, 0.7293], ["O", 0.8757, 0.2538, 0.7779], ["O", 0.8042, 0.188, 0.5235], ["O", 0.4118, 0.4434, 0.7437], ["O", 0.9867, 0.4025, 0.8284], ["O", 0.5554, 0.1482, 0.6851], ["O", 0.961, 0.1083, 0.6836], ["Lu", 0.3789, 0.1031, 0.6919], ["O", 0.666, 0.4802, 0.715], ["O", 0.0233, 0.8851, 0.6947], ["Lu", 0.4102, 0.0109, 0.5669], ["O", 0.1673, 0.3589, 0.6171], ["O", 0.0822, 0.1265, 0.9509], ["O", 0.5444, 0.6, 0.5105], ["Lu", 0.2384, 0.4287, 0.7177], ["O", 0.6125, 0.422, 0.6124], ["O", 0.3128, 0.518, 0.8633], ["O", 0.7693, 0.8553, 0.8441], ["O", 0.6413, 0.5911, 0.8128], ["O", 0.8637, 0.4885, 0.6657], ["O", 0.5399, 0.641, 0.6854], ["Lu", 0.2311, 0.4585, 0.5085], ["Lu", 0.6849, 0.5451, 0.653], ["O", 0.2143, 0.551, 0.7742], ["O", 0.4225, 0.1224, 0.7649], ["Lu", 0.4906, 0.2351, 0.503], ["O", 0.208, 0.7781, 0.7812], ["O", 0.7308, 0.76, 0.6853], ["O", 0.2237, 0.7797, 0.6536], ["Lu", 0.9208, 0.868, 0.552], ["Lu", 0.6147, 0.0886, 0.9093], ["O", 0.8815, 0.7452, 0.6074], ["O", 0.2931, 0.4959, 0.5693], ["O", 0.2507, 0.4119, 0.9487], ["Lu", 0.8165, 0.0858, 0.8043], ["O", 0.2638, 0.9773, 0.9457], ["Si", 0.6482, 0.2981, 0.8328], ["Lu", 0.3785, 0.3355, 0.8905], ["Lu", 0.6912, 0.8768, 0.6282], ["Si", 0.9975, 0.3023, 0.7932], ["O", 0.5159, 0.9552, 0.8963], ["O", 0.746, 0.4846, 0.9405], ["O", 0.1563, 0.3018, 0.5289], ["O", 0.0179, 0.3482, 0.9432], ["O", 0.8132, 0.7173, 0.5319], ["O", 0.6761, 0.6889, 0.5972], ["Lu", 0.9991, 0.4525, 0.6162], ["O", 0.0904, 0.5289, 0.9034], ["O", 0.3861, 0.3368, 0.6043], ["Lu", 0.3763, 0.6799, 0.6518], ["Lu", 0.5407, 0.2351, 0.6205], ["O", 0.7586, 0.226, 0.6835], ["O", 0.3825, 0.1198, 0.6247], ["O", 0.3186, 0.6467, 0.9327], ["Lu", 0.2083, 0.1732, 0.7745], ["Si", 0.952, 0.5305, 0.7031], ["O", 0.9894, 0.8176, 0.8478], ["O", 0.0531, 0.7714, 0.5266], ["Lu", 0.8812, 0.9058, 0.9013], ["O", 0.6404, 0.3174, 0.7811], ["O", 0.24, 0.8106, 0.8792], ["Si", 0.1031, 0.6514, 0.5381], ["O", 0.4759, 0.9169, 0.8039], ["Lu", 0.7688, 0.3442, 0.732], ["O", 0.7373, 0.0137, 0.669], ["Lu", 0.7508, 0.3541, 0.5659], ["Si", 0.1341, 0.4058, 0.922], ["Lu", 0.9064, 0.5424, 0.9239], ["O", 0.3332, 0.1593, 0.526], ["O", 0.8917, 0.3703, 0.4947], ["O", 0.7237, 0.4, 0.8522], ["O", 0.29, 0.2493, 0.7172], ["O", 0.4117, 0.6655, 0.7941], ["Si", 0.5955, 0.7648, 0.701], ["O", 0.4838, 0.6892, 0.8796], ["Si", 0.6869, 0.1124, 0.6996], ["Lu", 0.0525, 0.7447, 0.6389], ["O", 0.2968, 0.3032, 0.8142], ["Lu", 0.8734, 0.8075, 0.7253], ["O", 0.4186, 0.8781, 0.507], ["O", 0.8989, 0.4831, 0.7471], ["O", 0.2328, 0.6521, 0.5168], ["O", 0.6023, 0.6627, 0.9735], ["Lu", 0.6479, 0.5422, 0.8874], ["O", 0.3078, 0.5054, 0.6556], ["O", 0.5607, 0.9178, 0.5842], ["O", 0.0532, 0.9003, 0.9328], ["Lu", 0.2427, 0.2065, 0.5828], ["O", 0.0531, 0.1868, 0.8148], ["O", 0.631, 0.1358, 0.9763], ["O", 0.1359, 0.0341, 0.7356], ["O", 0.0672, 0.1028, 0.4921], ["Lu", 0.5387, 0.5655, 0.7519], ["O", 0.6893, 0.1709, 0.8467], ["O", 0.4647, 0.2273, 0.9332], ["Lu", 0.1323, 0.7139, 0.9203], ["Lu", 0.1571, 0.8967, 0.8335], ["O", 0.1596, 0.0271, 0.6561], ["O", 0.5341, 0.8535, 0.6705], ["Si", 0.3949, 0.5881, 0.8954], ["O", 0.653, 0.8786, 0.5089], ["O", 0.8659, 0.7111, 0.7852], ["Lu", 0.4872, 0.4869, 0.5618], ["Si", 0.8031, 0.6617, 0.578], ["O", 0.0421, 0.8983, 0.6035], ["O", 0.8258, 0.6032, 0.8717], ["Lu", 0.6856, 0.0596, 0.5452], ["Lu", 0.5461, 0.7564, 0.5473], ["O", 0.5983, 0.7571, 0.7513], ["Si", 0.0593, 0.0237, 0.6938], ["O", 0.2712, 0.013, 0.8038]]}, "definitions": "The barrier for holes is the channel's valence edge less the insulator's, and that for electrons is the insulator's conduction edge less the channel's. By our own rule, the glass's valence edge passes over one filled level for every 20 anions, which in oxides usually puts it 0.2 to 0.7 eV under the highest, and with nitrogen can put it further. Its conduction edge passes over up to as many empty levels that are spread over fewer than ten atoms.", "run_times": ["r²SCAN and HSE06 on the channel's crystal in our DFT code (8 atoms): 279 s on 16 vCPUs (AMD EPYC).", "melt, quench and vibrations of the glass with PET-MAD, 6 runs (106 atoms): 915 to 2,769 s each on 4 vCPUs (AMD EPYC, Intel Xeon).", "r²SCAN relaxation of the glass in our DFT code, 6 runs (106 atoms): 252 to 762 s each on 16 vCPUs (AMD EPYC, Intel Xeon).", "levels of the glass in our DFT code, once with HSE06 and twice with dielectric-dependent PBE0, 6 runs (106 atoms): 599 to 794 s each on 16 vCPUs (Intel Xeon).", "melt and quench of the insulator on the channel with PET-MAD, 10 runs (243 atoms): 1,129 to 1,795 s each on 16 vCPUs (AMD EPYC).", "r²SCAN relaxation of the stack in our DFT code, 10 runs (243 atoms): 319 to 758 s each on 16 vCPUs (AMD EPYC, Intel Xeon)."]}